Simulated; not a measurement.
{"formula": "Hf6AlBi2", "space_group": "P-62m", "property": "Bader charges", "method": {"name": "r²SCAN, with Bader's analysis of the density", "program": "our DFT code", "known_error": "In our tests on over 100 crystals, our DFT code's and VASP's mean charges of an element differed by 0.01 e in the median, and by about 0.3 e at most, in perchlorates, where our DFT code's match a calculation with all the electrons."}, "notes": ["Sites are numbered by element in the order of the structure's list, and are given only where an element's atoms differ by 0.05 e or more.", "A Bader charge is not an oxidation state: in a salt it's usually smaller, and in an alloy it also counts how the atoms share the space.", "Our own script averages the atoms' charges, and gives any maximum of the density on a bond between two like atoms of a non-metal or metalloid to those atoms.", "Electrons between the atoms, as in an electride, count as an atom's unless the density has a maximum there.", "The values leave out spin–orbit coupling."], "structure": {"cell": {"a": 7.577, "c": 4.024}, "sites": [["Hf", "3f", 0.3886, 0, 0], ["Hf", "3g", 0.765, 0, 0.5], ["Al", "1a", 0, 0, 0], ["Bi", "2d", "1/3", "2/3", 0.5]], "relaxed_in": "r²SCAN", "starting_structure": "a calculated one from the Open Quantum Materials Database"}, "values": {"mean_charges_e": {"Hf": 0.81, "Al": -1.43, "Bi": -1.71}, "charges_of_unlike_sites_e": {"Hf1": 0.86, "Hf2": 0.75}, "mean_basin_volumes_Å3": {"Hf": 19.2, "Al": 20.4, "Bi": 32.3}}, "ground_state": {"method": "r²SCAN", "program": "our DFT code", "energy_above_hull_meV_per_atom": 0, "magnetic_order": "none"}, "run_times": {"this_property": ["Our DFT code, r²SCAN single point with Bader charges (9 atoms, 588 k-points): 78 s on 4 vCPUs (AMD EPYC)."]}}